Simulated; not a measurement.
{"formula": "KPuTe4", "space_group": "P4/nbm", "property": "Bader charges", "method": {"name": "r²SCAN+rVV10, with Bader's analysis of the density", "program": "our DFT code", "known_error": "In our tests on over 100 crystals, our DFT code's and VASP's mean charges of an element differed by 0.01 e in the median, and by about 0.3 e at most, in perchlorates, where our DFT code's match a calculation with all the electrons."}, "notes": ["A Bader charge is not an oxidation state: in a salt it's usually smaller, and in an alloy it also counts how the atoms share the space.", "Our own script averages the atoms' charges, and gives any maximum of the density on a bond between two like atoms of a non-metal or metalloid to those atoms.", "The values leave out spin–orbit coupling.", "The remaining notes are on the crystal's structure and ground state.", "A partly filled 5f shell has several states in r²SCAN, and a calculation can end in one that is up to 0.1 eV per atom above the lowest, with another gap and another ranking of the magnetic orders.", "With moments on an open 5f shell, the gap in r²SCAN+rVV10 was typically one to two thirds of HSE06's in our tests, both without spin–orbit coupling, which may narrow them.", "With spin–orbit coupling a gap in r²SCAN+rVV10 is usually too narrow, so it needn't be nearer the real one than the gap without.", "r²SCAN+rVV10 can choose the wrong magnetic order, or give one to a crystal that really has none."], "caution": "The crystal's structure or ground state is in some doubt; see the notes after the results.", "values": {"mean_charges_e": {"K": 0.8, "Pu": 1.56, "Te": -0.59}, "mean_basin_volumes_Å3": {"K": 22.3, "Pu": 22.5, "Te": 40.2}}, "structure": {"origin_choice": 2, "cell": {"a": 6.883, "c": 8.682}, "sites": [["K", "2a", 0.25, 0.25, 0], ["Pu", "2b", 0.25, 0.25, 0.5], ["Te", "8m", 0.1067, 0.8933, 0.2835]], "relaxed_in": "r²SCAN+rVV10", "starting_structure": "a calculated one from the Alexandria database"}, "ground_state": {"method": "r²SCAN+rVV10", "program": "our DFT code", "energy_above_hull_meV_per_atom": 0, "magnetic_order": "antiferromagnetic"}, "notes_on_the_results": {"notes": ["The remaining notes are on the crystal's structure and ground state.", "The ground state's moments on plutonium are the spins alone, without the orbital moments that spin–orbit coupling brings. The real moments on plutonium, and their order, may be quite different, or they may vanish.", "The ground state's band edges weren't searched for again with spin–orbit coupling, so its gap with that may be too wide."]}, "run_times": {"this_property": ["Our DFT code, r²SCAN+rVV10 single point with Bader charges (24 atoms, 54 k-points, spin-polarised): 11 min on 16 vCPUs (Intel Xeon)."]}}